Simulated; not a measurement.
{"formula": "SrPtAsO6", "space_group": "P312", "property": "magnetic moments under pressure", "method": {"name": "r²SCAN, from cells of slightly less and more volume with the shape and atoms relaxed, at 0 K", "program": "dft", "known_error": "In our tests of r²SCAN on three strongly magnetic metals, the net moment's fall with pressure was within 12% of the measured one in two of them, but three times too small in YFe₂, and in 29 crystals whose d ln m/d ln V was 1 or more, another meta-GGA found no magnetic order in half, and typically differed by a factor of two in the rest."}, "notes": ["The values leave out spin–orbit coupling.", "The remaining notes are on the crystal's structure and ground state.", "Without a U, r²SCAN can turn an insulating oxide or halide with moments into a metal.", "r²SCAN can give a metal moments that are too large, or that the real one lacks, and can choose the wrong order."], "caution": "The crystal's structure or ground state is in some doubt; see the notes after the results.", "structure": {"cell": {"a": 5.062, "c": 5.417}, "sites": [["Sr", "1a", 0, 0, 0], ["Pt", "1d", "1/3", "2/3", 0.5], ["As", "1f", "2/3", "1/3", 0.5], ["O", "6l", 0.3835, 0.0199, 0.3067]], "relaxed_in": "r²SCAN", "starting_structure": "a calculated one from the Alexandria database"}, "values": {"log_moment_slope_with_log_volume": 0.07, "hydrostatic_bulk_modulus_GPa": 106}, "ground_state": {"method": "r²SCAN", "program": "dft", "energy_above_hull_meV_per_atom": 61, "magnetic_order": "ferromagnetic", "kind_of_order_is_decided_in_this_method": false}, "notes_on_the_results": {"notes": ["With 2% less and more volume (steps of 0.02 in ln V), and the shape and atoms relaxed, in the same magnetic order, the pressure changes by +2.22 and −2.02 GPa, which is a bulk modulus of 106 GPa. Each 1% of volume changes a by 0.18% and c by 0.65%.", "The integral of the spin density's size, which is 0.12 μB per atom, changes by −0.13% when squeezed and by +0.13% when stretched, so d ln m/d ln V is 0.07. The net moment doesn't change.", "The remaining notes are on the crystal's structure and ground state.", "The magnetic order is undecided, since the lowest states are too close to rank with confidence.", "The Pt ions lie on a symmetry axis and, by a rough count from the net moment, may have their d level partly filled. Uniform strains that split it led to no clearly lower state, but no run started from a Jahn–Teller distortion that alternates from ion to ion. So r²SCAN could have missed a gap that needs such a distortion, or an order of the orbitals or charges."]}, "run_times": {"this_property": ["r²SCAN relaxation in a fixed cell, 5 runs (9 atoms, 900 k-points, spin-polarised): from 19 s (2 steps) to 30 s (4 steps) on 16 vCPUs (AMD EPYC), summing to 1.9 min."]}}